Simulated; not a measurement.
{"formula": "La2H2TeSe", "space_group": "P-3m1", "property": "orbital make-up of the electronic states", "method": {"name": "r²SCAN, with Löwdin's projections of the states", "program": "our DFT code", "known_error": "In our tests on 61 crystals, our DFT code and VASP agreed within 0.05 eV on a centre and 1 point on a share nine times in ten, but another choice of orbitals often changes a share by 10 to 60% of itself, and typically moves a centre by 0.1 eV, or by 0.3 for an early metal's d and 0.7 for a metal's p."}, "notes": ["Our DFT code projects the states on free atoms' orbitals, made orthogonal by Löwdin's method, and our own script averages over energy, so counts and shares are approximate.", "A shell's centre is the mean energy of the middle 80% of its filled states, over all its element's atoms, and its marks are the means around their 10% and 90% points. Its count includes its share of the bonds, so a formally empty shell has one too.", "Energies are from the valence-band top, and states are counted down to −12 eV, or −17 for La 5d, Te 5s, Te 5p and Se 4p. A shell may have gaps between its marks, so its centre is a mean and needn't be a level. Weight in a distant band can pull a mark far out, and the centre too.", "The shares of the highest filled and the lowest empty state are means over any states that are degenerate with them. Those within 0.3 eV can differ, since a flatter band nearby can outweigh that state.", "The rest of the states lies in shells that aren't named, such as most elements' outer s, or in no orbital, as between the atoms. Most metals' empty p shells aren't projected on, so their neighbours' counts and shares take in part of that weight.", "The d shell of La is wide enough to take in part of the neighbours' states, so its weight in the filled states can be too high.", "The f shell of La is empty in the free atom, so its count is mixed in from other states, and its weight in the filled states depends much on the projection.", "r²SCAN puts the empty f levels of La too low, so their share of the lowest empty states can be too high.", "These states are calculated without spin–orbit coupling, which would split Se 4p and Te 5p.", "The remaining notes are on the crystal's structure and ground state.", "The gap in r²SCAN is typically 20 to 30% too narrow, by our tests.", "With spin–orbit coupling a gap in r²SCAN is usually too narrow, so it needn't be nearer the real one than the gap without."], "structure": {"cell": {"a": 4.187, "c": 8.454}, "sites": [["La", "2d", "1/3", "2/3", 0.2646], ["H", "2d", "1/3", "2/3", 0.739], ["Te", "1a", 0, 0, 0], ["Se", "1b", 0, 0, 0.5]], "relaxed_in": "r²SCAN", "starting_structure": "a calculated one from the Alexandria database"}, "values": {"filled_shells": {"La 5d": {"electrons_per_atom": 1.9, "centre_eV": null, "lower_mark_eV": null, "upper_mark_eV": -0.6}, "La 4f": {"electrons_per_atom": 0.2, "centre_eV": -1.01, "lower_mark_eV": -3.1, "upper_mark_eV": -0.3}, "H 1s": {"electrons_per_atom": 1.2, "centre_eV": -1.98, "lower_mark_eV": -3.3, "upper_mark_eV": -0.6}, "Te 5s": {"electrons_per_atom": 1.7, "centre_eV": -9.62, "lower_mark_eV": -10.0, "upper_mark_eV": -9.5}, "Te 5p": {"electrons_per_atom": 4.5, "centre_eV": -1.17, "lower_mark_eV": -2.8, "upper_mark_eV": -0.3}, "Se 4p": {"electrons_per_atom": 4.6, "centre_eV": -1.82, "lower_mark_eV": -3.2, "upper_mark_eV": -0.8}}, "shares_within_0.3_eV_of_the_valence_band_top_percent": {"Te 5p": 68, "La 5d": 20, "La 4f": 5, "Se 4p": 3, "H 1s": 3, "the rest": 1}, "shares_within_0.3_eV_of_the_conduction_band_bottom_percent": {"La 5d": 48, "La 4f": 36, "H 1s": 4, "Te 5p": 2, "Te 5s": 1, "Se 4p": 1, "the rest": 8}, "shares_of_the_highest_filled_state_percent": {"Te 5p": 72, "La 5d": 21, "La 4f": 5, "Se 4p": 1}, "shares_of_the_lowest_empty_state_percent": {"La 5d": 55, "La 4f": 30, "H 1s": 4, "Te 5s": 2, "the rest": 9}}, "ground_state": {"method": "r²SCAN", "program": "our DFT code", "energy_above_hull_meV_per_atom": 10, "magnetic_order": "none"}, "notes_on_the_results": {"notes": ["Part of La 5d lies far down, among the s bands, which pull its lower mark down to −7.5 eV, and can pull its centre too, which comes out at −2.05 eV, so neither is given as a value."]}, "run_times": {"this_property": ["Our DFT code, r²SCAN single point with density of states (6 atoms, 147 k-points, 1,575-point k-mesh for the density of states): 29 s on 4 vCPUs (Intel Xeon)."]}}